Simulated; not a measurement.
{"formula": "Hf2ON2", "space_group": "I4/mmm", "property": "point defect", "of": {"defect": "interstitial Hf"}, "method": {"name": "r²SCAN supercell at one k-point, searched from several starting structures in PBEsol, corrected for its size, and set against HSE06's band edges", "program": "VASP 6.6.1, with our DFT code for the band edges and the permittivity, and pydefect 0.10.1 for the correction", "known_error": "This sort of defect wasn't checked systematically, but donors' levels deeper than 0.1 eV were 0.4 eV from measured ones on average, and anion vacancies' 0.6 eV; formation energies were 0.5 eV off for Schottky and Frenkel pairs, nearly all in halides, and a like calculation of neutral oxygen vacancies was 0.8 eV off."}, "notes": ["Charges from +4 to +2 were calculated, in a supercell of 60 atoms whose images lie 10.9 Å apart. There, at one mean-value k-point, away from Γ, VASP relaxed six defect structures with PBEsol, and then, with r²SCAN, the best at each charge that the defect held. A relaxation stops, often at its first step in the second functional, once it is predicted to gain under 4 meV more in the first or 8 meV in the second, and that gain is counted. One that runs out of steps may have up to 50 meV left. The size correction (after Kumagai and Oba) uses a static permittivity of 6.4 to 15.0 by axis.", "The remaining notes are on the crystal's structure and ground state.", "The gap in r²SCAN is typically 20 to 30% too narrow, by our tests."], "structure": {"cell": {"a": 3.991, "c": 10.852}, "sites": [["Hf", "4e", 0, 0, 0.179], ["O", "2a", 0, 0, 0], ["N", "4d", 0, 0.5, 0.25]], "relaxed_in": "r²SCAN", "starting_structure": "a calculated one from the Open Quantum Materials Database"}, "values": {"host_band_gap_eV": 3.02, "stable_charges": [4, 3, 2, 1, 0], "further_charges_may_be_stable": true, "transition_levels": [{"charges": "+4/+3", "above_valence_band_eV": 0.37, "below_conduction_band_eV": 2.65}, {"charges": "+3/+2", "above_valence_band_eV": 1.49, "below_conduction_band_eV": 1.54}, {"charges": "+2/+1", "above_valence_band_eV": 2.87, "below_conduction_band_eV": 0.15, "kind": "shallow donor"}, {"charges": "+1/0", "above_valence_band_eV": 2.99, "below_conduction_band_eV": 0.04, "kind": "shallow donor"}], "formation_energy_with_fermi_level_at_valence_band_top_eV": {"+4": -1.83, "+3": -1.46, "+2": 0.02, "+1": 2.9, "0": 5.88}, "formation_energy_with_fermi_level_in_mid_gap_eV": 3.04, "growth_for_these_energies": {"favours_the_defect": "most", "chemical_potentials_from_elements_at_0_K_eV": {"Hf": -2.37}, "in_equilibrium_with": ["the phases into which the crystal would decompose, in its place", "solid Hf₃O₃N₂ from our own calculations", "solid Hf₇N₈ from OQMD"]}, "opposite_growth": {"chemical_potentials_from_elements_at_0_K_eV": {"Hf": -3.0}, "in_equilibrium_with": ["the phases into which the crystal would decompose, in its place", "N₂ gas at 1000 K and 1 bar", "solid Hf₃O₃N₂ from our own calculations"], "adds_to_formation_energy_eV": 0.62}, "unpaired_electrons": {"+4": 0, "+3": 1, "+2": 0}, "capture_of_a_carrier": {"charge_before": 3, "captures": "electron", "zero_phonon_line_eV": 1.54, "relaxation_energy_eV": 0.47, "mean_phonon_energy_meV": 64, "huang_rhys_factor": 7.3, "classical_barrier_to_nonradiative_capture_eV": 0.6, "emission_peak_if_radiative_eV": 1.07, "emission_width_at_300_K_eV": 0.45}}, "ground_state": {"method": "r²SCAN", "program": "our DFT code", "energy_above_hull_meV_per_atom": 46, "magnetic_order": "none"}, "notes_on_the_results": {"notes": ["Aligned by the mean electrostatic potential, HSE06's valence-band top lies 0.43 eV below r²SCAN's, and its conduction-band bottom 0.21 eV above r²SCAN's, whose gap is 2.38 eV with the supercell's settings. These values leave out spin–orbit coupling, which hardly changes the ground state's gap. Unless it is said below, a deep level stays put while those edges move, so its depth changes by that edge's shift.", "The level (+2/+1) is shallow: no supercell had that charge, and a hydrogen-like model with a calculated band mass of 0.36 free-electron masses binds it by roughly 0.15 eV. The level (+1/0) is shallow: no supercell had that charge, and a hydrogen-like model with a calculated band mass of 0.36 free-electron masses binds it by roughly 0.038 eV.", "At a charge of +4, it has 4 O at 2.12 Å, and 4 O atoms have moved 0.7 to 0.8 Å towards it. At a charge of +3, with one unpaired electron and 68% of the atoms' spin on one Hf, it has 4 O at 2.13 Å. At a charge of +2, it has 4 O at 2.14 Å.", "These energies put the crystal 43 meV per atom above its competing phases of other formulas, so it is taken as level with them, which narrows the chemical potentials' range or fixes them. From its element at 0 K, whatever else that would form, it costs 2.37 eV less.", "At a charge of +3 the defect can capture an electron from the conduction-band bottom, which frees 1.54 eV. The atoms then move, by 1.5 amu^½ Å in mass-weighted distance, and give 0.47 eV to phonons, so the emission peaks at 1.07 eV. Of that relaxation, 0.26 eV is the correction for the cell's size, mostly for the ions' polarisation beyond it. The motion and its forces are only those within the cell. By the forces that set off that motion, the phonons' mean energy is 64 meV, and so the Huang–Rhys factor is 7.3. That makes the band 0.41 eV wide at half its height in the cold, and 0.45 eV at 300 K. The two states' parabolas cross 0.60 eV up, which is the classical barrier to capture without light. Any error in HSE06's gap passes into these energies. Stiff modes rule the phonons' mean energy, so the Huang–Rhys factor is a lower bound. In our tests in GaN, this method's emission peaks were 0.15 to 0.9 eV too low.", "Where Hf has a partly filled d or f shell, its levels are less sure, since r²SCAN misplaces such a shell. No run was made at a charge of +1 and 0, so a deeper state there isn't ruled out. No run was made at a negative charge, since the search stops where PBEsol shows no level of the defect's own for more electrons, so such a state isn't ruled out. No search was made for a distortion that traps its electron on the host's atoms, and one so light is taken to stay free.", "N₂ and O₂ are taken as no richer than at 1000 K and 1 bar, and all else is at 0 K. With the Fermi level less than 0.49 eV above the valence-band top its energy is below zero, so it would form until it had pushed the Fermi level back.", "The size correction reaches 3.6 eV, so the energy at a charge of +4 and +3 is less sure. The level (+4/+3) lies inside r²SCAN's own valence band, and would leave the gap if it moved with that edge to HSE06's. Each charge's spin was chosen in PBEsol, at a k-point that splits degenerate levels, so a higher one may be the true one. Only its likeliest places were calculated, so a lower one may have been missed. Only the nearest neighbours are listed, so longer bonds may be left out. HSE06 often makes so wide a gap too narrow, by a few tenths of an eV or, in the widest, by over 2 eV, so levels may lie further from one edge or both than is given, and one just inside the true gap may be missed. The edges' error also passes into the formation energies of charged states, and of those with a shallow or localised carrier.", "The remaining notes are on the crystal's structure and ground state.", "The crystal's relaxation began in space group C2/m with 5 atoms in the primitive cell, and ended within 0.03 Å of the higher symmetry of space group I4/mmm.", "The crystal lies 46 meV per atom above another structure of this formula, one from the Materials Project in space group P1."]}, "run_times": {"this_property": ["Our DFT code, r²SCAN single point, 2 runs (5 atoms): 4 s (128 k-points) and 6 s (512 k-points) on 4 vCPUs (AMD EPYC).", "Our DFT code, HSE06 single point with band energies (5 atoms, 128 k-points, bands at 5 k-points): 42 s on 16 vCPUs (AMD EPYC).", "Our DFT code, r²SCAN single point with band energies (5 atoms, 243 k-points, bands at 4 k-points): 5 s on 4 vCPUs (AMD EPYC).", "Our DFT code, r²SCAN DFPT Γ-point phonons, permittivity and Born charges with their ground state (5 atoms, 192 k-points, 768-point k-mesh for the field's response in a reduced basis, 2,160-point k-mesh for the sum of the electric susceptibility): 2.3 min on 16 vCPUs (AMD EPYC).", "pydefect, finite-size charge corrections, 11 runs: 2 to 3 s each on 4 vCPUs, summing to 27 s.", "Its runs, timed or not, include those on the perfect crystal, and any on an element, but not those behind its hull of competing phases."]}}